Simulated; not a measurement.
{"formula": "CaZnBr4", "space_group": "Cmcm", "property": "orbital make-up of the electronic states", "method": {"name": "r²SCAN+rVV10, with Löwdin's projections of the states", "program": "our DFT code", "known_error": "In our tests on 61 crystals, our DFT code and VASP agreed within 0.05 eV on a centre and 1 point on a share nine times in ten, but another choice of orbitals often changes a share by 10 to 60% of itself, and typically moves a centre by 0.1 eV, or by 0.3 for an early metal's d and 0.7 for a metal's p."}, "notes": ["Our DFT code projects the states on free atoms' orbitals, made orthogonal by Löwdin's method, and our own script averages over energy, so counts and shares are approximate.", "A shell's centre is the mean energy of the middle 80% of its filled states, over all its element's atoms, and its marks are the means around their 10% and 90% points. Its count includes its share of the bonds, so a formally empty shell has one too.", "In our tests against measurement (in arXiv:1505.05245 and arXiv:2007.11150), r²SCAN put the d states of Zn and Cd 1.6 to 3.2 eV too high.", "Energies are from the valence-band top, and states are counted down to −17 eV. A shell may have gaps between its marks, so its centre is a mean and needn't be a level. Weight in a distant band can pull a mark far out, and the centre too.", "The shares of the highest filled and the lowest empty state are means over any states that are degenerate with them. Those within 0.3 eV can differ, since a flatter band nearby can outweigh that state.", "The empty d shell of Ca is projected on for the shares, and not for the counts.", "The d shell of Ca is wide enough to take in part of the neighbours' states, so its weight in the filled states can be too high.", "These states are calculated without spin–orbit coupling, which would split Br 4p.", "The remaining notes are on the crystal's structure and ground state.", "The gap of a halide in r²SCAN+rVV10 is typically 25 to 35% too narrow, by our tests."], "caution": "Some of these results are doubtful; see the notes after them.", "values": {"filled_shells": {"Zn 3d": {"electrons_per_atom": 10.0, "centre_eV": -5.7, "lower_mark_eV": -5.8, "upper_mark_eV": -5.1}, "Br 4p": {"electrons_per_atom": 5.7, "centre_eV": -1.64, "lower_mark_eV": -3.3, "upper_mark_eV": -0.5}}, "shares_within_0.3_eV_of_the_valence_band_top_percent": {"Br 4p": 97, "Ca 3d": 1, "Zn 3d": 1, "the rest": 1}, "shares_within_0.3_eV_of_the_conduction_band_bottom_percent": {"Ca 3d": 35, "Br 4p": 12, "the rest": 53}, "shares_of_the_highest_filled_state_percent": {"Br 4p": 98, "Zn 3d": 1}, "shares_of_the_lowest_empty_state_percent": {"Ca 3d": 16, "Br 4p": 15, "the rest": 70}}, "structure": {"cell": {"a": 7.749, "b": 10.936, "c": 8.608}, "sites": [["Ca", "4a", 0, 0, 0], ["Zn", "4c", 0, 0.3543, 0.25], ["Br", "8f", 0, 0.2607, 0.0036], ["Br", "8g", 0.2473, 0.5007, 0.25]], "relaxed_in": "r²SCAN+rVV10", "starting_structure": "a calculated one from the Alexandria database"}, "ground_state": {"method": "r²SCAN+rVV10", "program": "our DFT code", "energy_above_hull_meV_per_atom": 33, "magnetic_order": "none"}, "notes_on_the_results": {"notes": ["The rest of the states lies in shells that aren't named, such as most elements' outer s, or in no orbital, as between the atoms. At the conduction-band bottom it is so large that the named shells are a poor description. Most metals' empty p shells aren't projected on, so their neighbours' counts and shares take in part of that weight."]}, "run_times": {"this_property": ["Our DFT code, r²SCAN+rVV10 single point with density of states, 2 runs (12 atoms, 48 k-points, 567-point k-mesh for the density of states): 19 to 28 s each on 16 vCPUs (Intel Xeon).", "Of these, the runs added for the analysis of the shells (methods run: r²SCAN+rVV10) used 5.1 vCPU-minutes.", "Of these, the runs added for the analysis of the band edges (methods run: r²SCAN+rVV10) used 7.5 vCPU-minutes.", "A calculation may also rest on runs that weren't added for it."]}}